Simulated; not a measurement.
{"formula": "NaUO3Cl", "space_group": "P2_1/m", "property": "refractive index and optical absorption", "method": {"name": "r²SCAN+rVV10 by independent particles, moved to HSE06's gap, without excitons, local fields, phonons or spin–orbit coupling", "program": "dft", "known_error": "In our tests on 54 crystals with direct gaps over 1.2 eV, it missed the refractive index measured below the gap by 3% on average, while Abbe numbers were about a quarter too high, and absorption near the edge was often only half the measured."}, "notes": ["Local fields would lower the index and the absorption most for light polarised perpendicular to its layers. In our tests on four layered semiconductors, that index less the one within the layers was 0.2 to 0.6 too high, so a large birefringence may be half the real one, and a small one many times too small or of the wrong sign. With an empty 5f shell, the real absorption can begin far under HSE06's gap. UO₃'s begins about 1 eV under it (Wei et al., Chem. Sci. 16, 6744, 2025), and uranyl salts absorb from 2.5 eV (Skrodzki et al., Sci. Rep. 8, 11629, 2018), though our HSE06 gives UO₂F₂ a gap of 5.0 eV. If p, d or f levels of uranium form a band edge, spin–orbit coupling mixes them, which can brighten a weak or forbidden transition, though not one that parity forbids, and can shrink the spread between polarisations. r²SCAN+rVV10 misplaces the f levels of uranium, so the transitions from or to them are unreliable.", "The onsets share the error of HSE06's gap.", "Coordinates of k are in the reciprocal axes of the conventional cell.", "The remaining notes are on the crystal's structure and ground state.", "Where empty 5f levels set the gap, that in r²SCAN+rVV10 can be far narrower than a hybrid functional's, and we haven't tested it against measurement.", "With spin–orbit coupling a gap in r²SCAN+rVV10 is usually too narrow, so it needn't be nearer the real one than the gap without."], "caution": "Some of these results are doubtful; see the notes after them.", "values": {"refractive_index_at_long_wavelengths": 1.89, "electronic_permittivity": 3.57, "refractive_index_at_589_nm": 1.95, "refractive_index_at_589_nm_by_polarisation": {"perpendicular to the ab plane": 1.89, "along a": 1.92, "along b": 2.03}, "birefringence_at_long_wavelengths": 0.115, "birefringence_at_589_nm": 0.138, "abbe_number": 20, "onset_of_direct_absorption_at_1_per_μm_eV": 3.89, "onset_above_band_gap_eV": 0.11, "onset_of_direct_absorption_at_10_per_μm_eV": 4.11, "direct_absorption_at_589_nm_per_μm": 0, "efficiency_of_an_ideal_solar_cell_0.5_μm_thick_by_direct_absorption_percent": 0.1}, "structure": {"cell": {"a": 6.15, "b": 4.009, "c": 8.674, "beta": 94.12}, "sites": [["Na", "2e", 0.118, 0.25, 0.1841], ["U", "2e", 0.3981, 0.25, 0.8262], ["O", "2e", 0.1237, 0.25, 0.8974], ["O", "2e", 0.5156, 0.25, 0.0859], ["O", "2e", 0.6678, 0.25, 0.7525], ["Cl", "2e", 0.7736, 0.25, 0.3866]], "relaxed_in": "r²SCAN+rVV10", "starting_structure": "a calculated one, made by putting other elements into a structure from the Materials Project or the Crystallography Open Database and relaxing it with the learned potential PET-OMat"}, "ground_state": {"method": "r²SCAN+rVV10", "program": "dft", "energy_above_hull_meV_per_atom": 22, "magnetic_order": "none"}, "notes_on_the_results": {"notes": ["Every transition is moved up by 1.58 eV, which makes the least direct gap 3.88 eV, as in HSE06. The band gap in HSE06 is 3.78 eV, and without phonons nothing is absorbed between the two.", "The transition across r²SCAN+rVV10's least direct gap, at a point near k = (0, 0.1, 0), is forbidden or nearly so: its Kane energy 2|p|²/m is under 0.01 eV. No transition at that point up to 3.0 eV higher has a mean Kane energy of 1 eV.", "Some polarisation reaches 1 per μm at 3.88 eV, and at 4.51 eV all of them do, a spread of 0.63 eV. The first polarisation lies along b and the last at 19° from a, 90° apart.", "Up to 11 eV, the mean ε₂, smoothed by 0.1 eV, has peaks of 3.5 at 4.4 eV, 3.0 at 5.0 eV and 2.4 at 8.7 eV.", "Spin–orbit coupling, which is left out, narrows the least direct gap by 0.45 eV, and may move the onsets by as much.", "A uranyl group also absorbs light from about 2.5 eV (Skrodzki et al., 2018, Sci. Rep. 8, 11629), by an excitation within the group, which a band gap leaves out."]}, "run_times": {"this_property": ["HSE06 single point with band energies (12 atoms, 48 k-points, bands at 7 k-points): 3.5 min on 16 vCPUs (Intel Xeon).", "r²SCAN+rVV10 single point with independent-particle optics (12 atoms, 80 k-points, 115 bands, k·p interpolation between the k-points): 90 s on 4 vCPUs (Intel Xeon).", "r²SCAN+rVV10 single point with independent-particle optics (12 atoms, 80 k-points, 1 k-point for the optics, 43 empty bands): 49 s on 4 vCPUs (Intel Xeon).", "Together these used 66 vCPU-minutes."]}}